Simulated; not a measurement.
{"formula": "Rh2Al8Si", "space_group": "C2/m", "property": "orbital make-up of the electronic states", "method": {"name": "r²SCAN, with Löwdin's projections of the states", "program": "our DFT code", "known_error": "In our tests on 61 crystals, our DFT code and VASP agreed within 0.05 eV on a centre and 1 point on a share nine times in ten, but another choice of orbitals often changes a share by 10 to 60% of itself, and typically moves a centre by 0.1 eV, or by 0.3 for an early metal's d and 0.7 for a metal's p."}, "notes": ["Our DFT code projects the states on free atoms' orbitals, made orthogonal by Löwdin's method, and our own script averages over energy, so counts and shares are approximate.", "A shell's centre is the mean energy of the middle 80% of its filled states, over all its element's atoms, and its marks are the means around their 10% and 90% points. Its count includes its share of the bonds, so a formally empty shell has one too.", "Energies are from the Fermi level, and states are counted down to −12 eV, or −17 for Al 3p and Si 3p. A shell may have gaps between its marks, so its centre is a mean and needn't be a level. Weight in a distant band can pull a mark far out, and the centre too.", "Densities of states are of both spins, and are converged to about 5%, except beside narrow peaks and in dips. Those at the Fermi level are averaged over about 0.1 eV, so beside a steep edge they take in its tail.", "The rest of the states lies in shells that aren't named, such as most elements' outer s, or in no orbital, as between the atoms. Most metals' empty p shells aren't projected on, so their neighbours' counts and shares take in part of that weight."], "values": {"filled_shells": {"Rh 4d": {"electrons_per_atom": 8.5, "centre_eV": -3.5, "lower_mark_eV": -5.3, "upper_mark_eV": -2.0}, "Al 3p": {"electrons_per_atom": 2.1, "centre_eV": -4.42, "lower_mark_eV": -9.1, "upper_mark_eV": -1.0}, "Si 3p": {"electrons_per_atom": 2.8, "centre_eV": -4.2, "lower_mark_eV": -8.6, "upper_mark_eV": -1.1}}, "states_at_the_fermi_level_per_eV_per_atom": 0.22, "mean_states_per_eV_per_atom_in_ranges_from_the_fermi_level": {"−1.5 to 0 eV": 0.29, "−0.3 to 0 eV": 0.23, "0 to 0.3 eV": 0.26, "0 to 1.5 eV": 0.27}, "shares_at_the_fermi_level_percent": {"Al 3p": 54, "Rh 4d": 15, "Si 3p": 8, "the rest": 22}, "states_at_the_fermi_level_per_eV_per_atom_of_its_element": {"Rh 4d": 0.18, "Al 3p": 0.16, "Si 3p": 0.2}}, "structure": {"cell": {"a": 6.941, "b": 13.929, "c": 4.703, "beta": 132.56}, "sites": [["Rh", "4g", 0, 0.3424, 0], ["Al", "4h", 0, 0.1016, 0.5], ["Al", "4i", 0.4398, 0, 0.6899], ["Al", "8j", 0.2473, 0.3169, 0.7513], ["Si", "2a", 0, 0, 0]], "relaxed_in": "r²SCAN", "starting_structure": "a calculated one from the Alexandria database"}, "ground_state": {"method": "r²SCAN", "program": "our DFT code", "energy_above_hull_meV_per_atom": 72, "magnetic_order": "none"}, "notes_on_the_results": {"notes": ["Within 1.5 eV of the Fermi level the density of states, per eV and atom and averaged over about 0.1 eV, is highest (0.46) at +1.40 eV. Within 1.5 eV of the Fermi level it is lowest (0.18) at +0.60 eV."]}, "run_times": {"this_property": ["Our DFT code, r²SCAN single point with density of states (11 atoms, 8×8×8 k-mesh, 15×15×15 k-mesh for the density of states): 41 s on 16 vCPUs (AMD EPYC)."]}}